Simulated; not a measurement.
{"material": "amorphous Tb₀.₈Si₀.₂O₀.₉₇N₀.₄₂ on monolayer MoS₂", "family": "amorphous insulators on monolayer channels", "design": {"channel": "MoS2", "host": "Tb", "guest": "Si", "share": 0.2, "nitrogen": 0.3}, "what": "one periodic stack of amorphous Tb₀.₈Si₀.₂O₀.₉₇N₀.₄₂ and monolayer MoS₂, with two interfaces", "formula": "Mo12Tb40H8N22O51S24Si10", "method": "A stack is periodic, with one perfect trigonal prismatic sheet of 12 formula units between the two faces of a film of the insulator. The film was melted and quenched alone by the learned potential PET-MAD, with every mass set to 25 u, and four hydrogens on each face, which extra anions balance (two H₂O in an oxide). Restraints kept it within 21 Å, the anions apart, and each hydrogen on an anion near its face. That potential, with D3's dispersion, laid the sheet on the film and set the stack's height. Then r²SCAN+rVV10 relaxed its atoms for up to about eight steps at Γ, and r²SCAN at one other k-point lined up the sheet and the film's middle by the potentials at their atoms. The insulator's edges are medians over 6 cells of the glass alone, which PET-MAD quenched and r²SCAN relaxed. They are from PBE0 with 1/ε∞ of exact exchange, in one snapshot of PET-MAD's zero-point and 300 K vibrations. The sheet is cut from the 2H crystal, as r²SCAN+rVV10 relaxes that. Its edges are the free sheet's in HSE06, each moved as spin–orbit coupling moves r²SCAN's. The code is our DFT code, but for the crystal, the spin–orbit shifts and the glass's ε∞, which are VASP's.", "check_against_measurements": {"summary": "This method failed its check, against 20 barriers for holes by photoemission on MoS₂ and WS₂ of one or more layers. A change of insulator was 1.31 eV off (root mean square), where 0.5 was allowed and predicting no change gives 1.28. The values were 1.0 eV off, and the worst, one each of TiO₂ and ZnO, 2.5 eV. Three changes of channel on silica were 0.95 eV off, against 0.57. Six conduction edges by internal photoemission were from 0.4 eV too low to 1.4 eV too high. These figures are from before hydrogen was tethered to the anions in the melt. The channel's gap, which the barrier for electrons subtracts, is unchecked, as are the density, the permittivity and the bonds.", "properties": {}}, "known_limit": "Where our DFT code holds a lanthanide's 4f shell in the core, it uses pslibrary's PAW files with an added f projector. That projector was set by agreement with VASP, so a repeat in VASP isn't wholly independent.", "caveats": ["The barriers rest on the dipoles of the film's faces, which the potential and the assumed amount of hydrogen set, and the standard errors leave that out. The potential feels no long-range field, and nothing keeps a film unpolarised. So a stack's barriers are for the film's middle, between faces whose own can differ by 2 eV. An insulator that is grown on a sheet may meet it quite differently, and its screening of the sheet's gap isn't included.", "A stack has a gap if r²SCAN gives it over 0.3 eV at its one k-point. The others are averaged in, and the mean is unsound if they are the majority.", "The learned potential treated Tb as Y. DFT has Tb with its 4f shell in the core, so the edges leave out any 4f levels.", "By our own rule, a cell is partly crystallised if its cations' strongest Bragg peak is over half a perfect crystal's. Glassy ones have 0.15 to 0.4 of it, and some lie between.", "The hybrid's gaps of these glasses can miss those of real films by about 2 eV either way. Silica's is 9.9 eV against a measured 8.9 (Afanas'ev and Stesmans, 2000).", "The quick quench leaves defects in some films, such as molecules of water, or silicon with under four anions."], "this_stack": {"electron_barrier_ev": 2.629, "hole_barrier_ev": -0.551, "r2scan_gap_at_one_k_point_ev": 0.688}, "mean_of_all_stacks": {"electron_barrier_ev": null, "hole_barrier_ev": null, "percent_with_a_gap": 25.0}, "partly_crystallised": false, "strongest_bragg_peak_of_the_cations": 0.341, "closest_pair_across_without_hydrogen": {"atoms": "S–O", "angstrom": 2.7}, "hydrogens_on_no_anion": 0, "oxygens_with_two_or_more_hydrogens": 0, "silicons_with_under_four_anions": 0, "quench_ps": 14.7, "structure_from_learned_potential": {"lattice_angstrom": [[11.0, 0.0, 0.0], [-5.5, 9.526, 0.0], [0.0, 0.0, 25.235]], "sites_fractional": [["Mo", 0.1681, 0.674, 0.068], ["S", 0.8355, 0.3407, 0.0069], ["S", 0.8358, 0.3434, 0.1303], ["Mo", 0.3343, 0.0077, 0.0686], ["S", 0.0026, 0.6748, 0.0057], ["S", 0.0009, 0.6728, 0.1293], ["Mo", 0.1705, 0.1744, 0.0698], ["S", 0.8367, 0.8409, 0.0075], ["S", 0.8371, 0.8396, 0.1291], ["Mo", 0.3352, 0.5081, 0.0697], ["S", 0.0032, 0.1736, 0.0088], ["S", 0.0028, 0.1758, 0.1304], ["Mo", 0.5014, 0.8419, 0.0685], ["S", 0.1694, 0.5066, 0.0072], ["S", 0.1684, 0.5092, 0.1306], ["Mo", 0.5017, 0.3416, 0.0695], ["S", 0.1691, 0.0086, 0.007], ["S", 0.1683, 0.0064, 0.1307], ["Mo", 0.6691, 0.6734, 0.0683], ["S", 0.3354, 0.3423, 0.0086], ["S", 0.3365, 0.3428, 0.1318], ["Mo", 0.8347, 0.0075, 0.0691], ["S", 0.5019, 0.6748, 0.0069], ["S", 0.5037, 0.6767, 0.1307], ["Mo", 0.6675, 0.1763, 0.0691], ["S", 0.3358, 0.8418, 0.0065], ["S", 0.3354, 0.8412, 0.1294], ["Mo", 0.836, 0.508, 0.0676], ["S", 0.501, 0.1756, 0.0075], ["S", 0.5, 0.1745, 0.1306], ["Mo", 0.004, 0.8402, 0.0683], ["S", 0.6673, 0.5064, 0.0068], ["S", 0.6711, 0.5085, 0.13], ["Mo", 0.0024, 0.3421, 0.0689], ["S", 0.6675, 0.0103, 0.0082], ["S", 0.6664, 0.0091, 0.1299], ["O", 0.0121, 0.108, 0.711], ["Si", 0.1178, 0.6637, 0.2758], ["Tb", 0.3744, 0.0562, 0.5647], ["Tb", 0.1253, 0.1724, 0.3721], ["O", 0.225, 0.4038, 0.3634], ["Tb", 0.2421, 0.9599, 0.4409], ["N", 0.8409, 0.0481, 0.8215], ["N", 0.2131, 0.4674, 0.507], ["O", 0.6745, 0.2077, 0.2515], ["O", 0.0783, 0.1938, 0.4549], ["Tb", 0.3557, 0.5374, 0.4272], ["O", 0.3916, 0.8519, 0.8362], ["O", 0.9668, 0.1803, 0.3243], ["Tb", 0.301, 0.7323, 0.7673], ["N", 0.4272, 0.1909, 0.6389], ["Tb", 0.1268, 0.4176, 0.5899], ["O", 0.987, 0.3347, 0.6684], ["N", 0.8612, 0.7518, 0.7728], ["Tb", 0.5443, 0.106, 0.6856], ["O", 0.7721, 0.5456, 0.3673], ["O", 0.5273, 0.269, 0.533], ["N", 0.2107, 0.032, 0.8274], ["Tb", 0.7231, 0.7269, 0.3609], ["O", 0.116, 0.7224, 0.3371], ["Tb", 0.7495, 0.0694, 0.2959], ["O", 0.3879, 0.7312, 0.6772], ["Tb", 0.871, 0.1112, 0.6405], ["O", 0.6072, 0.526, 0.266], ["N", 0.6072, 0.032, 0.3697], ["Si", 0.6681, 0.2012, 0.3801], ["O", 0.531, 0.2514, 0.8751], ["Tb", 0.0595, 0.314, 0.752], ["Si", 0.8979, 0.0759, 0.8859], ["N", 0.382, 0.7456, 0.4198], ["O", 0.3287, 0.9968, 0.3572], ["O", 0.6984, 0.2633, 0.4406], ["Si", 0.5391, 0.3809, 0.7381], ["O", 0.7176, 0.8132, 0.4423], ["O", 0.6024, 0.4915, 0.6873], ["O", 0.8833, 0.3097, 0.7998], ["O", 0.1531, 0.2589, 0.818], ["Tb", 0.9714, 0.6482, 0.4077], ["N", 0.6051, 0.8051, 0.3048], ["O", 0.7704, 0.9558, 0.9185], ["O", 0.354, 0.9375, 0.7262], ["N", 0.5747, 0.2525, 0.7527], ["Tb", 0.5357, 0.4027, 0.601], ["O", 0.4304, 0.9793, 0.4906], ["O", 0.1505, 0.9565, 0.6188], ["Si", 0.0599, 0.9905, 0.5734], ["O", 0.0859, 0.5986, 0.6129], ["O", 0.59, 0.6444, 0.6037], ["Si", 0.9461, 0.6706, 0.7473], ["N", 0.2952, 0.2028, 0.3122], ["Si", 0.7053, 0.6534, 0.8124], ["N", 0.3439, 0.2035, 0.4233], ["O", 0.1112, 0.7378, 0.4834], ["Tb", 0.6561, 0.6806, 0.516], ["N", 0.1626, 0.8115, 0.2425], ["O", 0.0873, 0.7207, 0.7839], ["O", 0.9399, 0.2361, 0.9041], ["O", 0.3685, 0.3337, 0.7362], ["O", 0.5584, 0.2592, 0.3558], ["Tb", 0.214, 0.8, 0.6535], ["N", 0.7981, 0.6364, 0.8659], ["Tb", 0.9271, 0.9713, 0.4714], ["O", 0.9625, 0.5204, 0.2711], ["Tb", 0.1044, 0.914, 0.3061], ["Tb", 0.4024, 0.4458, 0.3044], ["Tb", 0.4179, 0.0609, 0.8086], ["N", 0.2404, 0.6077, 0.2817], ["Tb", 0.6983, 0.2007, 0.5325], ["N", 0.5933, 0.4832, 0.7943], ["Tb", 0.2247, 0.1775, 0.665], ["Tb", 0.3013, 0.7277, 0.5066], ["Tb", 0.709, 0.7588, 0.2393], ["N", 0.9006, 0.8457, 0.5573], ["O", 0.3202, 0.2823, 0.8855], ["O", 0.7997, 0.0923, 0.4871], ["Si", 0.1817, 0.1521, 0.8537], ["O", 0.8772, 0.8004, 0.2926], ["Tb", 0.5974, 0.8848, 0.8633], ["Tb", 0.0258, 0.8303, 0.8473], ["O", 0.5282, 0.7848, 0.5249], ["Tb", 0.7225, 0.381, 0.8214], ["O", 0.3458, 0.8493, 0.5868], ["Tb", 0.41, 0.8241, 0.3375], ["O", 0.6376, 0.1054, 0.833], ["O", 0.7438, 0.8823, 0.6652], ["N", 0.6067, 0.7344, 0.8078], ["N", 0.031, 0.9176, 0.401], ["O", 0.4815, 0.4784, 0.4908], ["N", 0.0688, 0.1464, 0.5899], ["Tb", 0.5968, 0.405, 0.4357], ["Tb", 0.271, 0.2742, 0.5008], ["Tb", 0.5936, 0.9309, 0.4495], ["N", 0.6565, 0.0803, 0.6116], ["O", 0.8579, 0.5014, 0.745], ["Tb", 0.9861, 0.3289, 0.4704], ["Tb", 0.3737, 0.4501, 0.8152], ["Si", 0.3815, 0.1673, 0.3595], ["O", 0.7755, 0.5277, 0.6025], ["O", 0.3134, 0.398, 0.6292], ["Tb", 0.9353, 0.5929, 0.5381], ["O", 0.1745, 0.0341, 0.5204], ["Tb", 0.5446, 0.84, 0.6091], ["Si", 0.771, 0.1421, 0.7956], ["Tb", 0.037, 0.4066, 0.3311], ["Tb", 0.8891, 0.4639, 0.658], ["N", 0.9111, 0.3747, 0.5479], ["O", 0.0369, 0.0545, 0.8904], ["O", 0.9824, 0.7097, 0.6842], ["N", 0.264, 0.5155, 0.759], ["O", 0.0187, 0.4779, 0.4094], ["Tb", 0.4211, 0.5525, 0.6899], ["O", 0.786, 0.5801, 0.4784], ["Tb", 0.7344, 0.4269, 0.2899], ["Tb", 0.8015, 0.7289, 0.6369], ["O", 0.8004, 0.2935, 0.3409], ["O", 0.8096, 0.9898, 0.2261], ["Tb", 0.8141, 0.9247, 0.7485], ["O", 0.517, 0.5244, 0.3784], ["O", 0.7338, 0.09, 0.7337], ["H", 0.2741, 0.6048, 0.2441], ["H", 0.8874, 0.0499, 0.2037], ["H", 0.6276, 0.1791, 0.2178], ["H", 0.1811, 0.8246, 0.2034], ["H", 0.4055, 0.2691, 0.8883], ["H", 0.9696, 0.2998, 0.8744], ["H", 0.7519, 0.6065, 0.9022], ["H", 0.547, 0.2148, 0.9075]]}, "structure_after_r2scan": {"lattice_angstrom": [[11.0, 0.0, 0.0], [-5.5, 9.526, 0.0], [0.0, 0.0, 25.235]], "sites_fractional": [["Mo", 0.2216, 0.744, 0.067], ["S", 0.8886, 0.411, 0.0056], ["S", 0.8884, 0.4127, 0.13], ["Mo", 0.3883, 0.078, 0.0678], ["S", 0.0554, 0.7443, 0.0042], ["S", 0.0547, 0.7434, 0.1287], ["Mo", 0.2218, 0.2443, 0.0687], ["S", 0.8896, 0.9106, 0.0062], ["S", 0.8918, 0.9109, 0.1283], ["Mo", 0.3874, 0.5771, 0.0685], ["S", 0.057, 0.2448, 0.0067], ["S", 0.0535, 0.2433, 0.1305], ["Mo", 0.5561, 0.9131, 0.0676], ["S", 0.2213, 0.5758, 0.0058], ["S", 0.2203, 0.578, 0.1298], ["Mo", 0.5541, 0.4124, 0.0688], ["S", 0.2227, 0.0792, 0.0059], ["S", 0.2218, 0.0763, 0.1301], ["Mo", 0.7226, 0.745, 0.0673], ["S", 0.3879, 0.4113, 0.0067], ["S", 0.3875, 0.4115, 0.1312], ["Mo", 0.888, 0.0778, 0.0675], ["S", 0.5537, 0.7438, 0.0061], ["S", 0.5554, 0.7455, 0.1296], ["Mo", 0.7218, 0.2465, 0.0682], ["S", 0.3893, 0.9121, 0.0054], ["S", 0.3881, 0.9109, 0.1291], ["Mo", 0.8889, 0.5783, 0.0669], ["S", 0.5551, 0.2464, 0.0067], ["S", 0.5539, 0.2449, 0.13], ["Mo", 0.0566, 0.9105, 0.0671], ["S", 0.72, 0.5769, 0.0061], ["S", 0.7238, 0.5795, 0.1299], ["Mo", 0.0544, 0.4105, 0.0681], ["S", 0.7216, 0.0813, 0.0068], ["S", 0.7218, 0.0804, 0.1291], ["O", 0.0049, 0.0912, 0.7137], ["Si", 0.1156, 0.6407, 0.2742], ["Tb", 0.3556, 0.0346, 0.5651], ["Tb", 0.1083, 0.1515, 0.3703], ["O", 0.2079, 0.384, 0.3663], ["Tb", 0.2334, 0.9422, 0.4403], ["N", 0.8187, 0.0255, 0.8267], ["N", 0.2005, 0.4473, 0.507], ["O", 0.6582, 0.1918, 0.2489], ["O", 0.0654, 0.1715, 0.4543], ["Tb", 0.3442, 0.5237, 0.4278], ["O", 0.3654, 0.8334, 0.8386], ["O", 0.9517, 0.1639, 0.3216], ["Tb", 0.298, 0.7163, 0.766], ["N", 0.4155, 0.1722, 0.6394], ["Tb", 0.114, 0.3908, 0.5903], ["O", 0.9728, 0.3129, 0.6687], ["N", 0.8505, 0.7243, 0.7734], ["Tb", 0.5266, 0.0835, 0.6866], ["O", 0.7588, 0.5291, 0.365], ["O", 0.5034, 0.2478, 0.5315], ["N", 0.1756, 0.0043, 0.8358], ["Tb", 0.7138, 0.7139, 0.3602], ["O", 0.1048, 0.6948, 0.3357], ["Tb", 0.7338, 0.0551, 0.2939], ["O", 0.3792, 0.7193, 0.6789], ["Tb", 0.8552, 0.0896, 0.6423], ["O", 0.5885, 0.5067, 0.263], ["N", 0.5916, 0.014, 0.3677], ["Si", 0.6515, 0.1839, 0.3783], ["O", 0.507, 0.2268, 0.8758], ["Tb", 0.0463, 0.3, 0.7528], ["Si", 0.8711, 0.062, 0.8914], ["N", 0.3618, 0.7302, 0.4185], ["O", 0.3146, 0.9801, 0.3555], ["O", 0.679, 0.2418, 0.4391], ["Si", 0.5276, 0.3632, 0.7379], ["O", 0.7022, 0.7957, 0.4413], ["O", 0.591, 0.4735, 0.6871], ["O", 0.87, 0.2889, 0.8034], ["O", 0.1348, 0.2392, 0.8202], ["Tb", 0.9572, 0.6321, 0.4083], ["N", 0.5929, 0.788, 0.303], ["O", 0.7423, 0.9377, 0.9238], ["O", 0.3338, 0.9209, 0.7275], ["N", 0.5554, 0.23, 0.753], ["Tb", 0.5183, 0.385, 0.5996], ["O", 0.4188, 0.9619, 0.4915], ["O", 0.1345, 0.9374, 0.6194], ["Si", 0.046, 0.9751, 0.5741], ["O", 0.073, 0.5763, 0.6121], ["O", 0.5747, 0.6291, 0.6043], ["Si", 0.9258, 0.6389, 0.7436], ["N", 0.2803, 0.1871, 0.3104], ["Si", 0.6947, 0.6322, 0.8139], ["N", 0.331, 0.1854, 0.4214], ["O", 0.0987, 0.7232, 0.4839], ["Tb", 0.6444, 0.6636, 0.5158], ["N", 0.185, 0.799, 0.2451], ["O", 0.076, 0.6894, 0.7757], ["O", 0.8902, 0.216, 0.9086], ["O", 0.357, 0.3168, 0.7367], ["O", 0.5439, 0.243, 0.3533], ["Tb", 0.1954, 0.7779, 0.6546], ["N", 0.7892, 0.6165, 0.8675], ["Tb", 0.9135, 0.9517, 0.4715], ["O", 0.9551, 0.5066, 0.267], ["Tb", 0.0935, 0.8897, 0.3066], ["Tb", 0.3827, 0.4337, 0.3038], ["Tb", 0.3903, 0.0406, 0.8096], ["N", 0.2298, 0.5731, 0.2812], ["Tb", 0.6798, 0.1799, 0.5322], ["N", 0.5825, 0.4634, 0.7944], ["Tb", 0.2139, 0.1611, 0.6668], ["Tb", 0.2845, 0.7054, 0.5082], ["Tb", 0.6926, 0.7386, 0.2382], ["N", 0.8846, 0.8327, 0.5581], ["O", 0.299, 0.2645, 0.8898], ["O", 0.7866, 0.0746, 0.4871], ["Si", 0.1547, 0.134, 0.8599], ["O", 0.8663, 0.7783, 0.2883], ["Tb", 0.5777, 0.8646, 0.863], ["Tb", 0.0237, 0.7808, 0.8449], ["O", 0.5128, 0.7651, 0.5238], ["Tb", 0.7019, 0.3527, 0.8221], ["O", 0.332, 0.8291, 0.588], ["Tb", 0.392, 0.8102, 0.3363], ["O", 0.6157, 0.0847, 0.8297], ["O", 0.7314, 0.8622, 0.6699], ["N", 0.5916, 0.709, 0.813], ["N", 0.0146, 0.8919, 0.3979], ["O", 0.4708, 0.4623, 0.4897], ["N", 0.0584, 0.1322, 0.5909], ["Tb", 0.5839, 0.3893, 0.433], ["Tb", 0.2621, 0.2547, 0.499], ["Tb", 0.5782, 0.9148, 0.449], ["N", 0.645, 0.063, 0.612], ["O", 0.8381, 0.4703, 0.742], ["Tb", 0.973, 0.3073, 0.4713], ["Tb", 0.3615, 0.4295, 0.8166], ["Si", 0.367, 0.1515, 0.3574], ["O", 0.7564, 0.5092, 0.599], ["O", 0.3027, 0.38, 0.6308], ["Tb", 0.9224, 0.5725, 0.5371], ["O", 0.1583, 0.0144, 0.5204], ["Tb", 0.5316, 0.8223, 0.609], ["Si", 0.7561, 0.1215, 0.7966], ["Tb", 0.0224, 0.3902, 0.3326], ["Tb", 0.8697, 0.4356, 0.6534], ["N", 0.8946, 0.3538, 0.5489], ["O", 0.0204, 0.0669, 0.9026], ["O", 0.9601, 0.6815, 0.6811], ["N", 0.2543, 0.4971, 0.7594], ["O", 0.9972, 0.4564, 0.4111], ["Tb", 0.4143, 0.5375, 0.6903], ["O", 0.7758, 0.5649, 0.4762], ["Tb", 0.7233, 0.4151, 0.2881], ["Tb", 0.7876, 0.7108, 0.637], ["O", 0.7847, 0.2765, 0.3391], ["O", 0.7926, 0.9724, 0.2222], ["Tb", 0.8199, 0.9123, 0.7516], ["O", 0.5046, 0.5108, 0.3766], ["O", 0.7299, 0.0731, 0.7345], ["H", 0.2684, 0.5788, 0.2438], ["H", 0.8877, 0.031, 0.2104], ["H", 0.5876, 0.1545, 0.2216], ["H", 0.2373, 0.8256, 0.2101], ["H", 0.3805, 0.2479, 0.8929], ["H", 0.922, 0.2788, 0.8785], ["H", 0.739, 0.588, 0.9031], ["H", 0.5277, 0.1871, 0.9063]]}, "definitions": "The barrier for holes is the channel's valence edge less the insulator's, and that for electrons is the insulator's conduction edge less the channel's. By our own rule, the glass's valence edge passes over one filled level for every 20 anions, which in oxides usually puts it 0.2 to 0.7 eV under the highest, and with nitrogen can put it further. Its conduction edge passes over up to as many empty levels that are spread over fewer than ten atoms.", "notes_on_the_results": {"why_null": "Most of this design's stacks have no gap, so charge can cross their interfaces and pin the line-up. The mean barriers are left null, as are those of each stack with no gap."}, "run_times": ["r²SCAN and HSE06 on the channel in our DFT code, 2 runs (3 to 12 atoms): 8 to 30 s each on 16 vCPUs (AMD EPYC, Intel Xeon).", "melt, quench and vibrations of the glass with PET-MAD, 6 runs (103 atoms): 1,959 to 2,384 s each on 4 vCPUs (AMD EPYC).", "r²SCAN relaxation of the glass in our DFT code, 6 runs (103 atoms): 159 to 910 s each on 16 vCPUs (AMD EPYC, Intel Xeon).", "levels of the glass in our DFT code, once with HSE06 and twice with dielectric-dependent PBE0, 6 runs (103 atoms): 219 to 368 s each on 16 vCPUs (AMD EPYC).", "melt and quench of the film with PET-MAD, 16 runs (131 atoms): 889 to 2,569 s each on 4 vCPUs (AMD EPYC, Intel Xeon).", "relaxation of the sheet on the film with PET-MAD and D3, 16 runs (167 atoms): 389 to 765 s each on 4 vCPUs (AMD EPYC).", "r²SCAN+rVV10 relaxation of the stack in our DFT code, 16 runs (167 atoms): 89 to 169 s each on 16 vCPUs (AMD EPYC, Intel Xeon)."]}